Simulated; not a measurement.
{"formula": "TiPt8", "space_group": "I4/mmm", "property": "dilute substitutional solute", "of": {"solute": "Te"}, "method": {"name": "r²SCAN supercell, relaxed in a fixed cell and corrected for its strain", "program": "dft", "known_error": "In pure non-magnetic metals, plain r²SCAN missed 22 measured heats of solution by 0.13 eV on average and up to 0.5, 32 changes of volume by 0.6 Å³ and up to 3.8, with transition metals' the worst, and 18 bindings with a vacancy by 0.07 eV and up to 0.2, and all three heats at saturation were 0.3 to 0.7 eV too high; no compound was checked."}, "notes": ["One atom of Te took the place of one of Ti or Pt in a supercell of 72 atoms that repeats every 11.4 Å, and the atoms were relaxed in the fixed cell. Each of three unlike sites was calculated.", "An element's sites are numbered in the order in which the structure lists them.", "The values leave out spin–orbit coupling."], "structure": {"cell": {"a": 8.354, "c": 3.908}, "sites": [["Ti", "2a", 0, 0, 0], ["Pt", "8h", 0.3382, 0.3382, 0], ["Pt", "8i", 0.329, 0, 0]], "relaxed_in": "r²SCAN", "starting_structure": "a measured one from the Crystallography Open Database"}, "values": {"replaces": "Ti", "heat_of_solution_from_its_element_eV": 0.49, "chemical_potential_of_the_replaced_atom_for_that_heat_from_its_element_eV": -4.39, "heat_of_solution_at_saturation_eV": 1.25, "change_of_volume_Å3_per_solute_atom": 7.3}, "ground_state": {"method": "r²SCAN", "program": "dft", "energy_above_hull_meV_per_atom": 0, "magnetic_order": "none"}, "notes_on_the_results": {"notes": ["Its heat of solution on Ti is 0.49 eV, counted from trigonal Te (space group P3_121). That is for the growth of the host that favours the solute most, with a chemical potential, counted from the element at 0 K, of −4.39 eV for Ti, in equilibrium with elemental Pt. The heat would be 1.01 eV on Pt2 and 1.19 eV on Pt1, in the growth that favours each. So those differences needn't be site preferences. The Te prefers the site of Ti to that of Pt2 by 0.66 eV where the host is grown poorest in Ti, and the site of Pt2 to that of Ti by 0.57 eV where it is poorest in Pt. At saturation the heat on Ti is 1.25 eV, with chemical potentials, counted from the elements at 0 K, of −0.76 eV for Te and −4.39 eV for Ti, in equilibrium with elemental Pt and solid PtTe from the Materials Project. The higher the heat at saturation, the less dissolves.", "With the Te on Ti, relaxing moves the nearest atoms: 12 Pt by 0.06 Å outwards. The Te stays on the site, and as nearest neighbours has 12 Pt at 2.79 to 2.82 Å. By the cell's stress and the host's bulk modulus, each atom of Te would swell the crystal by 7.3 Å³, or 48% of a mean atom's volume. For the fixed cell's strain, 0.03 eV has been taken off its energy there. This state has no moments, and no run started with one on the solute.", "On Pt2 the Te would change the volume by +7.1 Å³, and has 11 Pt at 2.80 to 2.88 Å and 1 Ti at 2.98 Å. On Pt1 it would change the volume by +7.1 Å³, and has 10 Pt at 2.76 to 2.82 Å and 2 Ti at 2.99 Å.", "No site between the atoms was calculated. Each cell was relaxed again after the Te had been pushed 0.3 Å off its place, so that no symmetry could hold it. That gained no more than 0.02 eV. A lower form may still have been missed. Zero-point motion and the entropy of vibrations are left out."]}, "run_times": {"this_property": ["Choice of a supercell: 3 s on 16 vCPUs (AMD EPYC).", "r²SCAN single point (9 atoms, 1,000 k-points): 62 s on 16 vCPUs (Intel Xeon).", "r²SCAN single point, 8 runs: from 43 s (9 atoms, 1,000 k-points) to 5.1 min (72 atoms, 5×5×5 k-mesh) on 16 vCPUs (Intel Xeon), summing to 17 min.", "r²SCAN relaxation in a fixed cell, 9 runs (72 atoms, 16 k-points): from 33 s (3 steps) to 3.1 min (5 steps) on 16 vCPUs (Intel Xeon), summing to 15 min.", "Together these used 8.8 vCPU-hours.", "Its runs, timed or not, include those on the perfect crystal, but not any shared ones behind its elements' energies and its competing phases."]}}